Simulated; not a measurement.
{"material": "amorphous Al₆₀Si₄₀ oxide", "nominal_atomic_percent": {"Al": 22.22, "O": 62.96, "Si": 14.81}, "how_its_cells_were_made": "The learned potential PET-MAD-S 1.6 cooled 6 melts of about 99 atoms (starting temperature 3500 to 4400 K) at 78 to 97 K/ps, with its pressure corrected to DFT's, to 45% of their starting temperature, and then to 300 K in a few ps. VASP, in r²SCAN+rVV10 without spin, then relaxed each glass's atoms and volume at 0 K. Springs kept the hot anions from pairing. So fast a quench leaves more disorder than a real glass has, and the composition may really crystallise or unmix.", "cell": "Number 2 of 6. One cell's values scatter about the glass's.", "atoms_in_the_cell": {"Al": 22, "O": 63, "Si": 15}, "structure": {"method": "A learned potential's quench, last relaxed in r²SCAN+rVV10 by our DFT code.", "cubic_cell_side_angstrom": 10.819, "positions_angstrom": {"Al": [[4.72, 3.96, 7.57], [6.81, 7.99, 6.25], [6.62, 8.21, 1.43], [7.42, 0.29, 5.55], [3.97, 7.69, 4.91], [9.57, 3.81, 10.79], [2.04, 2.34, 3.88], [9.28, 2.08, 7.33], [3.0, 0.76, 1.18], [5.11, 10.23, 6.67], [2.62, 5.92, 1.0], [7.6, 5.55, 0.65], [10.16, 2.64, 4.92], [10.37, 4.8, 7.67], [7.19, 2.25, 10.8], [5.66, 2.11, 2.2], [1.39, 8.39, 10.0], [4.3, 10.8, 3.91], [0.07, 6.51, 0.7], [6.52, 6.36, 3.51], [8.53, 1.2, 2.64], [10.78, 8.15, 4.53]], "O": [[6.24, 2.74, 3.72], [4.25, 3.93, 9.24], [1.07, 5.7, 1.95], [5.17, 8.51, 5.98], [7.83, 10.77, 3.69], [9.45, 8.6, 3.5], [1.87, 10.02, 9.57], [10.77, 6.41, 4.14], [0.99, 9.57, 4.31], [7.8, 9.27, 5.53], [10.76, 8.03, 6.26], [6.26, 1.33, 9.65], [0.65, 3.72, 3.97], [1.63, 6.71, 10.56], [0.67, 1.45, 4.86], [3.79, 10.11, 7.72], [2.71, 9.85, 1.35], [4.41, 0.89, 2.41], [0.89, 5.8, 7.27], [9.39, 5.71, 0.72], [2.85, 0.65, 4.63], [8.86, 2.71, 3.63], [3.97, 9.02, 3.59], [10.12, 0.82, 2.24], [7.72, 3.97, 5.56], [10.74, 8.32, 0.34], [8.08, 8.67, 0.68], [1.45, 10.53, 6.78], [3.73, 4.55, 6.23], [7.55, 4.99, 3.19], [2.42, 5.63, 4.09], [3.33, 1.85, 10.73], [10.22, 4.28, 9.28], [10.16, 3.44, 6.52], [0.57, 1.05, 10.81], [3.4, 7.25, 1.76], [7.2, 6.19, 9.9], [1.74, 8.19, 8.16], [5.45, 3.04, 0.74], [3.27, 4.39, 0.79], [6.87, 8.22, 3.3], [10.4, 1.22, 8.29], [7.09, 7.85, 7.9], [8.87, 1.29, 5.78], [7.81, 3.86, 0.34], [5.22, 2.29, 7.28], [10.66, 3.28, 1.24], [2.54, 7.55, 5.84], [9.48, 10.22, 9.88], [6.66, 0.16, 7.26], [5.2, 9.11, 1.22], [6.08, 5.06, 7.36], [6.44, 6.48, 1.64], [9.29, 7.66, 9.26], [1.78, 1.67, 2.21], [4.8, 6.1, 4.26], [7.18, 6.5, 5.38], [7.19, 1.41, 1.58], [9.0, 1.93, 10.43], [3.49, 3.34, 3.91], [5.57, 0.14, 5.08], [7.76, 2.53, 7.97], [8.62, 5.71, 7.51]], "Si": [[3.67, 4.77, 4.67], [8.07, 9.16, 3.91], [10.1, 0.9, 9.82], [2.25, 9.85, 8.01], [6.43, 1.63, 8.1], [9.29, 8.77, 10.48], [1.41, 10.82, 5.19], [4.04, 3.3, 10.69], [7.35, 5.23, 6.48], [0.31, 1.77, 1.42], [0.93, 5.32, 3.56], [8.0, 6.83, 8.71], [3.78, 8.78, 1.89], [1.25, 7.29, 6.81], [7.53, 3.63, 3.99]]}}, "density": {"method": "The volume that VASP's r²SCAN+rVV10 gave after the learned potential's quench.", "known_error": "It was 4% from the measured density (root mean square) in 45 oxide glasses and dense films.", "g_per_cm3": 2.65}, "thermal_conductivity": {"method": "Calculated by the harmonic theory of Allen and Feldman, in r²SCAN+rVV10 without spin, by our plane-wave PAW DFT code. That relaxed the cell's atoms again at its volume, to 0.003 eV/Å, and found its force constants by perturbation theory, at 500 eV and Γ. They were interpolated to 4×4×4 wavevectors, with the long-ranged forces of the Born charges. A mode's diffusivity sums its couplings to the others by the heat flux, and we gave that sum's delta function a Gaussian's standard deviation of 1.5 meV, which is four spacings of the lower half of the modes. The modes have Bose–Einstein statistics, and the structure is frozen at every temperature. Anharmonicity, the long free paths of sound waves, any electrons' heat and a film's interfaces are left out.", "known_error": "It usually reads low, and it failed its check on films. For about 55 bulk oxide glasses at room temperature, it gave a median 0.8 of the measured value, and 0.65 to 1.1 for eight in ten. About a quarter of those were measured as diffusivities, which we multiplied by our own heat capacities. For 19 oxide and nitride films the median was 0.8 too, but that range was 0.5 to 1.6, and it predicted the changes between one laboratory's films no better than assuming none. In–Zn and In–Ga–Zn oxides read 0.45 to 0.75, and no oxide of Hf or Zr could be checked. Other temperatures are nearly unchecked, and the cold values can be much lower still, as Si₃N₄'s was at 100 K.", "at_300_k_w_per_m_k": 1.06, "along_x_y_and_z_at_300_k_w_per_m_k": [0.964, 1.12, 1.08], "by_temperature_w_per_m_k": {"100 K": 0.468, "150 K": 0.688, "200 K": 0.849, "250 K": 0.968, "300 K": 1.06, "400 K": 1.17, "500 K": 1.24, "600 K": 1.29}}, "dielectric_response": {"method": "Perturbation theory in r²SCAN+rVV10 by our DFT code, on a shifted 2×2×2 mesh, with the ions' part from the harmonic modes at Γ. One soft mode can dominate that part in a cell.", "known_error": "These weren't themselves checked against measurements. In 356 oxide cells both constants were a median 2% above those of a method in VASP, whose static constant erred by about 25% against measured oxides. That one was 1.6 to 1.8 times too high for five of nine films with much La or Zr, and only 0.4 to 0.6 of the four highest measured constants, those of Nb₂O₅, SrTa₂O₆, LaLuO₃ and a bismuth borate.", "electronic_dielectric_constant": 2.47, "static_dielectric_constant": 5.84, "mean_born_charges_e": {"Al": 2.73, "O": -1.69, "Si": 3.1}}, "run_times": ["r²SCAN+rVV10 relaxation, perturbation theory with a field and Allen–Feldman sums in our DFT code (100 atoms): 366 s on 16 vCPUs (AMD EPYC)."]}